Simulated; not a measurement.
{"formula": "Hf5Ru6Sb", "space_group": "Immm", "property": "relaxed structure and formation energy", "method": {"name": "r²SCAN", "program": "dft", "known_error": "On alloys and other crystals with few anions or none in our tests, it missed measured formation enthalpies by 0.05 eV per atom and volumes by 1.5% on average. Its competing phases and elements may have used any of our builds. Put on one zero, their energies agreed within 0.13 meV per atom in nine of ten, but about one magnetic run in fifty ended in another state."}, "notes": ["A learned potential took the relaxation's first steps, and DFT finished it. No distortion of lower symmetry was looked for, except any that an order of spins or orbitals brings, so the crystal may be unstable against one.", "The values with spin–orbit coupling rest on a further run, with no atom moved. All the others leave it out.", "The hull is built from a list of measured and predicted phases of these elements, in the same method. Most of those were relaxed by a learned potential and then loosely by DFT, which in a few left the potential's cell as it was.", "In our tests the cohesive energies of 22 transition metals missed by 0.4 eV per atom on average, and a compound carries its elements' errors in proportion.", "The states at the Fermi level are averaged over about 0.1 eV.", "A label such as Hf1 counts that element's sites, in the structure's order.", "The formation energy is relative to hcp Hf, hcp Ru and rhombohedral Sb.", "Our list of phases has no other structure of this formula, so none was compared."], "values": {"formation_energy_eV_per_atom": -0.747, "energy_above_hull_meV_per_atom": 25, "cohesive_energy_eV_per_atom": 6.76, "band_gap_eV": 0.0, "states_at_fermi_level_per_eV_per_atom": 0.42, "unenhanced_sommerfeld_coefficient_mJ_per_K2_per_mol_of_atoms": 0.99, "density_g_per_cm3": 13.4, "volume_Å3_per_atom": 16.73, "magnetic_order": "none", "formation_energy_with_spin_orbit_eV_per_atom": -0.753, "band_gap_with_spin_orbit_eV": 0.0, "states_at_fermi_level_with_spin_orbit_per_eV_per_atom": 0.42, "dimensions_of_bonding": 3, "is_polar": false, "nearest_neighbours_Å": {"Hf–Ru": 2.78, "Ru–Sb": 2.79}, "neighbours": {"Hf1": "8 Ru (4 at 2.78 and 4 at 2.79 Å), 2 Sb at 3.22 Å and 4 Hf at 3.23 Å", "Hf2": "8 Ru (2 at 2.78, 4 at 2.79 and 2 at 2.81 Å), 2 Sb at 3.21 Å and 4 Hf (2 at 3.22 and 2 at 3.23 Å)", "Hf3": "8 Ru (2 at 2.78, 4 at 2.79 and 2 at 2.80 Å) and 6 Hf (2 at 3.22 and 4 at 3.23 Å)", "Ru1": "6 Hf (4 at 2.78 and 2 at 2.80 Å), 2 Sb at 2.79 Å and 6 Ru (1 at 3.20, 4 at 3.22 and 1 at 3.24 Å)", "Ru2": "7 Hf (1 at 2.78, 5 at 2.79 and 1 at 2.81 Å), 1 Sb at 2.80 Å and 6 Ru (1 at 3.21, 4 at 3.22 and 1 at 3.23 Å)", "Sb": "8 Ru (4 at 2.79 and 4 at 2.80 Å) and 6 Hf (4 at 3.21 and 2 at 3.22 Å)"}, "lowest_mixture_of_other_formulas": [{"formula": "HfRu", "space_group": "Pm-3m", "share_of_atoms": 0.667, "formation_energy_eV_per_atom": -0.864, "structure_is_from": "the Materials Project"}, {"formula": "Hf2Ru3Sb2", "space_group": "R3m", "share_of_atoms": 0.292, "formation_energy_eV_per_atom": -0.672, "structure_is_from": "OQMD"}, {"formula": "Ru", "share_of_atoms": 0.042}], "energy_above_that_mixture_meV_per_atom": 25}, "structure": {"cell": {"a": 4.551, "b": 6.442, "c": 13.696}, "sites": [["Hf", "2a", 0, 0, 0], ["Hf", "4i", 0, 0, 0.3351], ["Hf", "4j", 0.5, 0, 0.1677], ["Ru", "4h", 0, 0.2518, 0.5], ["Ru", "8l", 0, 0.2495, 0.1666], ["Sb", "2d", 0.5, 0, 0.5]], "relaxed_in": "r²SCAN", "before_relaxation": {"source": "a guess, made by putting other elements into another crystal's structure, and relaxing or resizing it with learned potentials", "space_group": "Immm", "cell": {"a": 4.56, "b": 6.46, "c": 13.682}, "sites": [["Hf", "2a", 0, 0, 0], ["Hf", "4i", 0, 0, 0.3354], ["Hf", "4j", 0.5, 0, 0.1672], ["Ru", "4h", 0, 0.2501, 0.5], ["Ru", "8l", 0, 0.2504, 0.1662], ["Sb", "2d", 0.5, 0, 0.5]]}}, "notes_on_the_results": {"notes": ["The relaxed crystal is itself among the listed phases, one built by analogy with a form of Hf₅Ru₆Al.", "No lower state came from starting with parallel spins."]}, "run_times": {"relaxation_and_ground_state": ["The learned potential PET-MAD, first guess at the structure, which DFT may not use (12 atoms): 18 s on 4 vCPUs (AMD EPYC).", "r²SCAN single point, 4 runs (12 atoms): from 15 s (160 k-points, light settings) to 35 s (160 k-points, spin-polarised, light settings) on 4 vCPUs (AMD EPYC), summing to 91 s.", "r²SCAN single point (12 atoms, 480 k-points): 14 s on 16 vCPUs (AMD EPYC).", "r²SCAN relaxation (12 atoms, 192 k-points, 5 steps): 12 s on 16 vCPUs (AMD EPYC).", "r²SCAN single point with band energies (12 atoms, 240 k-points, bands at 193 k-points): 16 s on 16 vCPUs (AMD EPYC).", "r²SCAN single point with density of states (12 atoms, 135 k-points, 1,080-point k-mesh for the density of states): 15 s on 16 vCPUs (Intel Xeon).", "r²SCAN+SOC single point with density of states (12 atoms, 135 k-points, 1,080-point k-mesh for the density of states): 57 s on 16 vCPUs (AMD EPYC).", "Together these used 38 vCPU-minutes."]}}